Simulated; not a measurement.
{"material": "Pd(111) on ScB₂(10−11) (aluminium diboride structure)", "family": "metal films on ceramics with which they would react", "design": {"metal": "Pd(111)", "substrate": "ScB2(10-11)"}, "interface": "Pd(111) on ScB₂(10−11) (aluminium diboride structure)", "metal_structure": "fcc", "model": "A clean film on a clean face, at 0 K. It is strained to a common cell with at least six of its atoms to a layer, and never to a smaller one or a multiple of that, even where the two lattices match, so it usually meets the face at many different sites. The work of adhesion is the work to part them, or twice the metal's surface energy if that is less. The contact angle follows from it by the Young–Dupré equation.", "method": "r²SCAN+rVV10 with PAW at 450 eV, in the DFT code. The learned potential PET-MAD searched for the face's reconstruction and the film's placing, and DFT relaxed the lowest that it found, with the ceramic's lower half held and the film's outer layers rigid. There is no dipole correction. Each material's crystal and surface energy, and an insulator's band edges, were calculated once beforehand, and aren't among this design's timed runs.", "check_against_measurements": {"summary": "This method failed its check. On 45 pairs that would react, changes in the work of adhesion were 1.3 J/m² from those of liquid drops, mostly read at second hand, where 0.45 was allowed and predicting none gives 0.94. Under half of the large changes had the right sign. The drops' works were divided by 0.78, for temperature. A real drop lies on the products of its reaction, while this film lies on the unreacted crystal. The angle was not scored, and the height and any barrier are unchecked.", "properties": {}}, "work_of_adhesion_J_per_m2": 3.78, "work_to_part_J_per_m2": 3.97, "work_to_part_before_sides_relax_J_per_m2": 4.31, "work_to_part_by_PET_MAD_J_per_m2": 3.53, "given_back_as_sides_relax_J_per_m2": {"film": 0.15, "ceramic": 0.18}, "contact_angle_degrees": 0, "metal_surface_energy_J_per_m2": 1.89, "ceramic_surface_energy_mean_of_both_faces_J_per_m2": 2.68, "first_layer_above_highest_ceramic_atom_angstrom": 1.87, "first_layer_to_nearest_ceramic_atom": {"Pd–B": {"least_angstrom": 2.06, "mean_angstrom": 2.47, "film_atoms": 13, "film_atoms_near_the_least": 8, "near_means_within_angstrom": 0.35}, "Pd–Sc": {"least_angstrom": 2.49, "mean_angstrom": 2.71, "film_atoms": 13, "film_atoms_near_the_least": 10, "near_means_within_angstrom": 0.35}}, "in_the_top_angstrom_of_a_cell_of_the_bare_face": "2 B and 1 Sc", "area_angstrom2": 83.7, "film_principal_strains": [0.0139, -0.0311], "angle_as_laid_between_film_shortest_in_plane_bond_and_face_shortest_repeat_degrees": 22.0, "k_mesh": [5, 2, 1], "crystals": ["ScB₂ is indexed in P6/mmm, with a = 3.139 Å, c = 3.518 Å, as DFT relaxed it. It started from the Crystallography Open Database's entry 1510831, which PET-MAD relaxed first."], "structure_relaxed_by_PET_MAD": {"cell_angstrom": [[-3.67, -2.96, 0.0], [9.941, -14.802, 0.0], [0.0, 0.0, 26.714]], "elements": ["B", "B", "B", "B", "B", "B", "Sc", "Sc", "Sc", "Sc", "Sc", "Sc", "B", "B", "B", "B", "B", "B", "B", "B", "B", "B", "B", "B", "Sc", "Sc", "Sc", "Sc", "Sc", "Sc", "B", "B", "B", "B", "B", "B", "B", "B", "B", "B", "B", "B", "Sc", "Sc", "Sc", "Sc", "Sc", "Sc", "B", "B", "B", "B", "B", "B", "B", "B", "B", "B", "B", "B", "Sc", "Sc", "Sc", "Sc", "Sc", "Sc", "B", "B", "B", "B", "B", "B", "Pd", "Pd", "Pd", "Pd", "Pd", "Pd", "Pd", "Pd", "Pd", "Pd", "Pd", "Pd", "Pd", "Pd", "Pd", "Pd", "Pd", "Pd", "Pd", "Pd", "Pd", "Pd", "Pd", "Pd", "Pd", "Pd", "Pd", "Pd", "Pd", "Pd", "Pd", "Pd", "Pd", "Pd", "Pd", "Pd", "Pd", "Pd", "Pd", "Pd", "Pd", "Pd", "Pd", "Pd", "Pd", "Pd", "Pd", "Pd", "Pd", "Pd", "Pd", "Pd"], "positions_angstrom": [[4.904, -11.584, 5.5], [3.859, -8.624, 5.5], [2.814, -5.664, 5.5], [1.769, -2.703, 5.5], [-2.946, -2.703, 5.5], [5.95, -14.545, 5.5], [3.644, -13.694, 5.573], [2.599, -10.734, 5.573], [1.554, -7.773, 5.573], [0.509, -4.813, 5.573], [-0.536, -1.853, 5.573], [8.359, -13.694, 5.573], [4.926, -9.912, 5.987], [3.881, -6.952, 5.987], [-0.834, -6.952, 5.987], [-1.879, -3.991, 5.987], [7.017, -15.833, 5.987], [5.972, -12.872, 5.987], [6.042, -9.518, 7.416], [1.327, -9.518, 7.416], [0.282, -6.558, 7.416], [-0.763, -3.598, 7.416], [8.132, -15.439, 7.416], [7.087, -12.479, 7.416], [4.695, -11.659, 7.844], [3.65, -8.699, 7.844], [2.605, -5.739, 7.844], [1.56, -2.778, 7.844], [-3.155, -2.778, 7.844], [5.741, -14.62, 7.844], [7.049, -10.828, 8.146], [2.334, -10.828, 8.146], [1.289, -7.868, 8.146], [0.244, -4.908, 8.146], [-0.801, -1.948, 8.146], [8.094, -13.789, 8.146], [4.413, -13.429, 9.607], [3.36, -10.466, 9.601], [2.321, -7.502, 9.605], [1.277, -4.541, 9.588], [0.23, -1.582, 9.584], [5.454, -16.385, 9.6], [5.714, -9.634, 9.979], [0.998, -9.628, 9.943], [-0.036, -6.671, 9.959], [-1.082, -3.707, 9.917], [7.811, -15.549, 9.964], [6.767, -12.593, 9.963], [4.39, -11.772, 10.336], [3.332, -8.815, 10.328], [2.293, -5.835, 10.331], [1.252, -2.882, 10.294], [-3.468, -2.892, 10.312], [5.431, -14.739, 10.334], [5.472, -11.393, 11.73], [4.375, -8.434, 11.739], [3.362, -5.453, 11.767], [-1.357, -5.454, 11.698], [-2.386, -2.515, 11.693], [6.504, -14.371, 11.745], [4.118, -13.511, 12.169], [3.065, -10.572, 12.137], [2.038, -7.6, 12.177], [0.998, -4.598, 12.109], [-0.036, -1.7, 12.139], [8.852, -13.553, 12.149], [5.388, -9.728, 12.477], [4.357, -6.781, 12.306], [-0.36, -6.711, 12.407], [-1.408, -3.822, 12.268], [7.481, -15.705, 12.431], [6.469, -12.754, 12.402], [-0.796, -7.966, 14.15], [-3.561, -8.456, 14.358], [-2.617, -5.884, 14.325], [1.09, -9.892, 14.326], [-1.707, -10.386, 14.668], [2.818, -12.019, 14.354], [0.128, -12.341, 14.324], [4.645, -14.072, 14.559], [1.8, -14.491, 13.986], [2.822, -19.005, 14.374], [3.626, -16.468, 14.345], [4.598, -21.109, 14.252], [5.439, -18.506, 14.36], [-2.071, -8.792, 16.722], [-1.142, -6.33, 16.667], [-3.885, -6.781, 16.632], [-0.183, -10.895, 16.742], [0.641, -8.39, 16.721], [1.584, -12.943, 16.632], [-1.147, -13.372, 16.649], [3.341, -14.977, 16.69], [0.643, -15.41, 16.668], [5.191, -17.008, 16.675], [2.486, -17.496, 16.741], [6.993, -19.07, 16.636], [4.279, -19.55, 16.679], [-3.304, -9.775, 18.968], [-2.375, -7.27, 18.968], [-1.446, -4.765, 18.968], [-1.493, -11.824, 18.968], [-0.564, -9.319, 18.968], [0.319, -13.874, 18.968], [1.248, -11.369, 18.968], [2.13, -15.923, 18.968], [3.06, -13.418, 18.968], [3.942, -17.973, 18.968], [4.871, -15.468, 18.968], [5.754, -20.022, 18.968], [6.683, -17.517, 18.968], [-0.858, -7.801, 21.214], [-3.599, -8.257, 21.214], [-2.67, -5.752, 21.214], [0.954, -9.851, 21.214], [-1.787, -10.306, 21.214], [2.765, -11.9, 21.214], [0.025, -12.356, 21.214], [4.577, -13.95, 21.214], [1.836, -14.405, 21.214], [2.719, -18.959, 21.214], [3.648, -16.454, 21.214], [4.53, -21.009, 21.214], [5.46, -18.504, 21.214]]}, "structure_relaxed_by_DFT": {"cell_angstrom": [[-3.67, -2.96, 0.0], [9.941, -14.802, 0.0], [0.0, 0.0, 26.714]], "elements": ["B", "B", "B", "B", "B", "B", "Sc", "Sc", "Sc", "Sc", "Sc", "Sc", "B", "B", "B", "B", "B", "B", "B", "B", "B", "B", "B", "B", "Sc", "Sc", "Sc", "Sc", "Sc", "Sc", "B", "B", "B", "B", "B", "B", "B", "B", "B", "B", "B", "B", "Sc", "Sc", "Sc", "Sc", "Sc", "Sc", "B", "B", "B", "B", "B", "B", "B", "B", "B", "B", "B", "B", "Sc", "Sc", "Sc", "Sc", "Sc", "Sc", "B", "B", "B", "B", "B", "B", "Pd", "Pd", "Pd", "Pd", "Pd", "Pd", "Pd", "Pd", "Pd", "Pd", "Pd", "Pd", "Pd", "Pd", "Pd", "Pd", "Pd", "Pd", "Pd", "Pd", "Pd", "Pd", "Pd", "Pd", "Pd", "Pd", "Pd", "Pd", "Pd", "Pd", "Pd", "Pd", "Pd", "Pd", "Pd", "Pd", "Pd", "Pd", "Pd", "Pd", "Pd", "Pd", "Pd", "Pd", "Pd", "Pd", "Pd", "Pd", "Pd", "Pd", "Pd", "Pd"], "positions_angstrom": [[4.904, -11.584, 5.5], [3.859, -8.624, 5.5], [2.814, -5.664, 5.5], [1.769, -2.703, 5.5], [-2.946, -2.703, 5.5], [5.95, -14.545, 5.5], [3.644, -13.694, 5.573], [2.599, -10.734, 5.573], [1.554, -7.773, 5.573], [0.509, -4.813, 5.573], [-0.536, -1.853, 5.573], [8.359, -13.694, 5.573], [4.926, -9.912, 5.987], [3.881, -6.952, 5.987], [-0.834, -6.952, 5.987], [-1.879, -3.991, 5.987], [7.017, -15.833, 5.987], [5.972, -12.872, 5.987], [6.042, -9.518, 7.416], [1.327, -9.518, 7.416], [0.282, -6.558, 7.416], [-0.763, -3.598, 7.416], [8.132, -15.439, 7.416], [7.087, -12.479, 7.416], [4.695, -11.659, 7.844], [3.65, -8.699, 7.844], [2.605, -5.739, 7.844], [1.56, -2.778, 7.844], [-3.155, -2.778, 7.844], [5.741, -14.62, 7.844], [7.049, -10.828, 8.146], [2.334, -10.828, 8.146], [1.289, -7.868, 8.146], [0.244, -4.908, 8.146], [-0.801, -1.948, 8.146], [8.094, -13.789, 8.146], [4.422, -13.422, 9.585], [3.366, -10.466, 9.576], [2.328, -7.5, 9.584], [1.28, -4.541, 9.569], [0.238, -1.575, 9.57], [5.463, -16.38, 9.588], [5.721, -9.631, 9.946], [1.012, -9.63, 9.917], [-0.026, -6.669, 9.934], [-1.072, -3.704, 9.906], [7.824, -15.541, 9.949], [6.781, -12.586, 9.946], [4.393, -11.763, 10.301], [3.339, -8.812, 10.295], [2.303, -5.836, 10.306], [1.262, -2.88, 10.267], [-3.453, -2.878, 10.302], [5.45, -14.724, 10.309], [5.491, -11.372, 11.705], [4.4, -8.433, 11.702], [3.385, -5.449, 11.724], [-1.342, -5.46, 11.668], [-2.354, -2.494, 11.693], [6.544, -14.337, 11.72], [4.144, -13.484, 12.13], [3.074, -10.57, 12.099], [2.066, -7.599, 12.181], [1.014, -4.603, 12.087], [-0.005, -1.697, 12.12], [8.877, -13.513, 12.145], [5.413, -9.738, 12.411], [4.393, -6.769, 12.249], [-0.324, -6.719, 12.346], [-1.367, -3.821, 12.234], [7.532, -15.669, 12.422], [6.496, -12.695, 12.338], [-0.759, -7.977, 14.075], [-3.549, -8.449, 14.31], [-2.587, -5.901, 14.284], [1.107, -9.893, 14.265], [-1.692, -10.381, 14.661], [2.841, -12.027, 14.278], [0.156, -12.341, 14.239], [4.644, -14.125, 14.486], [1.836, -14.509, 14.017], [2.815, -19.069, 14.383], [3.61, -16.533, 14.279], [4.6, -21.129, 14.217], [5.433, -18.549, 14.317], [-2.071, -8.796, 16.668], [-1.142, -6.341, 16.614], [-3.888, -6.798, 16.563], [-0.167, -10.915, 16.679], [0.637, -8.403, 16.66], [1.584, -12.966, 16.562], [-1.135, -13.388, 16.581], [3.331, -15.0, 16.611], [0.642, -15.44, 16.594], [5.176, -17.026, 16.624], [2.473, -17.511, 16.682], [6.983, -19.084, 16.575], [4.276, -19.568, 16.642], [-3.314, -9.777, 18.889], [-2.386, -7.272, 18.889], [-1.456, -4.767, 18.889], [-1.503, -11.826, 18.889], [-0.574, -9.322, 18.889], [0.309, -13.876, 18.889], [1.238, -11.371, 18.889], [2.12, -15.925, 18.889], [3.05, -13.42, 18.889], [3.932, -17.975, 18.889], [4.861, -15.47, 18.889], [5.744, -20.024, 18.889], [6.673, -17.519, 18.889], [-0.868, -7.803, 21.136], [-3.609, -8.259, 21.136], [-2.68, -5.754, 21.136], [0.944, -9.853, 21.136], [-1.797, -10.308, 21.136], [2.755, -11.902, 21.136], [0.014, -12.358, 21.136], [4.567, -13.952, 21.136], [1.826, -14.407, 21.136], [2.709, -18.962, 21.136], [3.638, -16.457, 21.136], [4.52, -21.011, 21.136], [5.45, -18.506, 21.136]]}, "work_of_adhesion_is_capped": "The calculated work to part is larger than the metal's own work of cohesion, so the work of adhesion is the latter. The work to part is the interface's, and a margin of under about 0.1 J/m² doesn't settle which would break first.", "notes_on_the_results": {"warnings": ["By PET-MAD's energies of known phases, these two would react, by 0.24 eV an atom. This is their contact before any new phase has grown."]}, "run_times": ["search of a film's placings with PET-MAD (124 atoms): 70 s on 16 vCPUs (AMD EPYC).", "r²SCAN+rVV10 relaxation of a slab, 5 runs (52 to 124 atoms): 72 to 464 s each on 16 vCPUs (AMD EPYC, Intel Xeon)."]}